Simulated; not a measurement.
{"formula": "CaYbH2Cl2", "space_group": "P4mm", "property": "refractive index and optical absorption", "method": {"name": "r²SCAN with spin–orbit coupling, by independent particles, with the shift that would give HSE06's gap without the coupling, and without excitons, local fields or phonons", "program": "dft", "known_error": "We have no test on compounds of ytterbium, and in our tests on 54 other crystals with direct gaps over 1.2 eV, it missed the refractive index measured below the gap by 3% on average."}, "notes": ["Each transition is smeared by 0.1 eV, which limits how well an onset is placed.", "HSE06 puts ytterbium's filled 4f levels too high, so a gap that starts from them is too narrow, and far too narrow with the coupling.", "The remaining notes are on the crystal's structure and ground state.", "r²SCAN binds trivalent Yb too weakly, by about 0.6 eV for each Yb atom beyond its usual error, and divalent YbCl₂ by 0.4, in our tests against measurement.", "r²SCAN puts ytterbium's filled 4f states too high, so the real gap may be much wider than r²SCAN's.", "The ground state's two gaps alone don't show whether spin–orbit coupling has inverted the bands.", "With spin–orbit coupling a gap in r²SCAN is usually too narrow, unless the bands are inverted, so it needn't be nearer the real one than the gap without."], "caution": "Some of these results are doubtful; see the notes after them.", "values": {"refractive_index_at_long_wavelengths": 2.03, "electronic_permittivity": 4.12, "refractive_index_at_589_nm": 2.25, "refractive_index_at_589_nm_by_polarisation": {"across c": 2.33, "along c": 2.1}, "birefringence_at_long_wavelengths": 0.077, "birefringence_at_589_nm": 0.222, "abbe_number": null, "onset_of_direct_absorption_at_1_per_μm_eV": 2.26, "onset_above_band_gap_eV": 0.03, "onset_of_direct_absorption_at_10_per_μm_eV": 2.51, "direct_absorption_at_589_nm_per_μm": 0, "efficiency_of_an_ideal_solar_cell_0.5_μm_thick_by_direct_absorption_percent": 16.9}, "structure": {"cell": {"a": 3.781, "c": 6.89}, "sites": [["Ca", "1a", 0, 0, 0], ["Yb", "1b", 0.5, 0.5, 0.3836], ["H", "2c", 0.5, 0, 0.1946], ["Cl", "1a", 0, 0, 0.5381], ["Cl", "1b", 0.5, 0.5, 0.8422]], "relaxed_in": "r²SCAN", "starting_structure": "a calculated one from the Open Quantum Materials Database"}, "ground_state": {"method": "r²SCAN", "program": "dft", "energy_above_hull_meV_per_atom": 4, "magnetic_order": "none"}, "notes_on_the_results": {"notes": ["The shift to HSE06's gap, of 2.08 eV, is probably set by d or f levels. It would then be false for the other transitions, and this spectrum far from the real one.", "Every transition is moved up by 2.08 eV, which without the coupling would make the least direct gap 2.65 eV, as in HSE06. The coupling narrows r²SCAN's least direct gap by 0.39 eV, to 0.18 eV, which the shift makes 2.26 eV. It narrows r²SCAN's band gap by 0.39 eV, and the same change turns the 2.63 eV in HSE06 into 2.24 eV.", "Some polarisation reaches 1 per μm at 2.26 eV, and at 2.37 eV all of them do, a spread of 0.10 eV. By axis, it is first reached at 2.26 eV across c and 2.37 eV along c.", "Up to 9 eV, the mean ε₂, smoothed by 0.1 eV, has peaks of 1.7 at 2.6 eV, 1.9 at 3.2 eV, 1.1 at 5.0 eV and 6.9 at 8.4 eV.", "The mean index rises by 0.0696 from 656 to 486 nm, for an Abbe number of 18.1, which doesn't count, since the crystal absorbs at or near those wavelengths.", "Sunlight (AM1.5G) offers 10.0 mA/cm² above the band gap of 2.24 eV, of which a film 500 nm thick on a mirror, with no reflection at its front, absorbs 9.5. With only the radiative loss of a perfect absorber with that gap, a film's efficiency would be 16.9%. That is as uncertain as the absorption near the edge.", "Without the coupling, by the same functional and shift, absorption would reach 1 per μm at 2.66 eV, which is 0.03 eV above its band gap of 2.63 eV; the spread between polarisations would be 0.21 eV; the index at 589 nm would be 2.04; a film's efficiency would be 8.9%.", "The shift exceeds the unshifted direct gap with the coupling, so the strength of the absorption near the edge is uncertain. r²SCAN misplaces the f levels of Yb, so the transitions from or to them are unreliable.", "HSE06's own gap with the coupling is 2.01 eV, where this spectrum takes 2.24."]}, "run_times": {"this_property": ["r²SCAN single point (6 atoms, 100 k-points): 5 s on 4 vCPUs (Intel Xeon).", "HSE06 single point with band energies (6 atoms, 144 k-points, bands at 3 k-points): 59 s on 16 vCPUs (Intel Xeon).", "r²SCAN+SOC single point with band energies (6 atoms, 150 k-points, with a search for the band edges over many further k-points): 8 s on 16 vCPUs (Intel Xeon).", "r²SCAN+SOC single point with independent-particle optics (6 atoms, 405 k-points, 50,625-point k-mesh for the optics, 62 empty bands): 24 min on 32 vCPUs (Intel Xeon).", "r²SCAN single point with independent-particle optics (6 atoms, 405 k-points, 50,625-point k-mesh for the optics, 56 bands): 2.2 min on 16 vCPUs (Intel Xeon).", "r²SCAN single point with independent-particle optics (6 atoms, 405 k-points, 56 bands, k·p interpolation between the k-points): 41 s on 4 vCPUs (Intel Xeon).", "Together these used 14 vCPU-hours."]}}